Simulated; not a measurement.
{"formula": "ZrTe5", "space_group": "Cmcm", "property": "pair of antisites", "of": {"defect": "Te and Zr on each other's sites", "charge": 0}, "method": {"name": "r²SCAN+rVV10 supercell, relaxed in a fixed cell", "program": "dft", "known_error": "It wasn't checked against measurement; in seven tests a larger cell changed it by up to 0.34 eV, and may change it by more where the two atoms aren't neighbours or leave their sites."}, "notes": ["Two nearby atoms of unlike elements, from among Te and Zr, were exchanged in a supercell of 60 atoms that repeats every 12.5 Å, and all atoms were relaxed in the fixed cell.", "An element's sites are numbered in the order in which the structure lists them.", "The values leave out spin–orbit coupling."], "caution": "The crystal's structure or ground state is in some doubt; see the notes after the results.", "structure": {"cell": {"a": 4.022, "b": 14.792, "c": 13.675}, "sites": [["Zr", "4c", 0, 0.1821, 0.25], ["Te", "4c", 0, 0.8324, 0.25], ["Te", "8f", 0, 0.2888, 0.0656], ["Te", "8f", 0, 0.4319, 0.6493]], "relaxed_in": "r²SCAN+rVV10", "starting_structure": "a calculated one from the Materials Project"}, "values": {"energy_to_exchange_two_nearby_atoms_eV": 2.46}, "ground_state": {"method": "r²SCAN+rVV10", "program": "dft", "energy_above_hull_meV_per_atom": 0, "magnetic_order": "none"}, "notes_on_the_results": {"notes": ["The cheapest pair is Te2–Zr (2.98 Å), whose exchange takes 2.46 eV.", "The mean distance to the atoms that were nearest to each site goes from 2.94 to 2.93 Å with Zr on Te2's site (3 Te) and from 2.98 to 3.30 Å with Te on Zr's site (7 Te and 1 Zr, which end at 2.89 to 4.10 Å). The distances that shorten by 0.4 Å or more, to under 3.6 Å, are 1 Te–Zr from 3.62 to 2.94 Å, 1 Te–Te from 3.62 to 2.83 Å and 1 Te–Zr from 4.29 to 3.48 Å. Besides, 1 Te and 1 Zr move by 0.8 Å.", "The swap is set against the supercell relaxed without it, which lies 0.02 eV above the undistorted crystal. A learned potential (PET-OMat) gave DFT its first guesses, and found no other low minimum by pushing the atoms around this pair, leaving aside any in which it goes back. Also relaxed: Te3–Zr (6.41 Å), 1.68 eV higher; Te3–Zr (6.59 Å) from its first guess, 1.91 eV higher; Te3–Zr (6.59 Å) from a pushed guess, 2.23 eV higher; Te3–Zr (2.96 Å), 2.71 eV higher; Te3–Zr (5.87 Å), 2.79 eV higher. A further pair was relaxed only with that potential, which puts Te1–Zr (3.00 Å) higher, though it can misrank them.", "The remaining notes are on the crystal's structure and ground state.", "The ground state's bands, in r²SCAN+rVV10, touch or overlap only slightly, and that functional can close a real gap."]}, "run_times": {"this_property": ["The learned potential PET-OMat, relaxations of a supercell with an antisite pair, 2 runs (60 atoms, 3 defect positions): 51 to 74 s each on 16 vCPUs.", "r²SCAN+rVV10 relaxation in a fixed cell, 8 runs (60 atoms, 8 k-points): from 85 s (8 steps) to 6.1 min (27 steps) on 16 vCPUs (AMD EPYC), summing to 19 min.", "r²SCAN+rVV10 single point, 18 runs: from 8 s (12 atoms, 135 k-points) to 3.4 min (60 atoms, 8 k-points, spin-polarised) on 16 vCPUs, summing to 28 min.", "r²SCAN+rVV10 single point (12 atoms, 40 k-points): 16 s on 4 vCPUs (Intel Xeon).", "Together these used 13 vCPU-hours.", "Its runs, timed or not, include those on the perfect crystal."]}}